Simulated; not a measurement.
{"formula": "ZnIn2Te3S", "space_group": "P1", "property": "electronic permittivity and Born charges", "method": {"name": "HSE06 perturbation theory, with the ions held, on the structure from r²SCAN+rVV10", "program": "dft", "known_error": "In our tests of HSE06 on 19 crystals without moments, the electronic permittivity was typically 2% from the measured one, and at worst 35% too low."}, "notes": ["The indices and the reflectance, at normal incidence, hold well below the gap and above the vibrations, and the polarisability is by Clausius and Mossotti's relation. A single permittivity is a mean over directions, and the single index and the reflectance follow from the mean electronic permittivity. The principal indices are listed lowest first, and the birefringence is their spread.", "Tensors have x along a and y in the plane of a and b, and a Born tensor is that of the atom at its site's listed position, with a row for each direction of the field. An element's sites are numbered in the structure's order.", "The structure's stability wasn't tested in HSE06.", "The values leave out spin–orbit coupling.", "The remaining notes are on the crystal's structure and ground state.", "The gap in r²SCAN+rVV10 is typically 20 to 30% too narrow, by our tests.", "With spin–orbit coupling a gap in r²SCAN+rVV10 is usually too narrow, so it needn't be nearer the real one than the gap without."], "caution": "Some of these results are doubtful; see the notes after them.", "structure": {"cell": {"a": 5.999, "b": 6.02, "c": 7.331, "alpha": 65.91, "beta": 65.92, "gamma": 89.04}, "sites": [["Zn", "1a", 0, 0, 0], ["In", "1a", 0.5282, 0.4681, 0.0057], ["In", "1a", 0.7731, 0.2366, 0.5255], ["Te", "1a", 0.1465, 0.055, 0.2764], ["Te", "1a", 0.3651, 0.8526, 0.7408], ["Te", "1a", 0.611, 0.6349, 0.2794], ["S", "1a", 0.9005, 0.3481, 0.7685]], "relaxed_in": "r²SCAN+rVV10", "starting_structure": "a calculated one from the Open Quantum Materials Database"}, "values": {"electronic_permittivity": 7.62, "refractive_index": 2.76, "principal_refractive_indices": [2.683, 2.793, 2.805], "birefringence": 0.122, "reflectance_below_the_gap": 0.219, "electronic_polarisability_Å3_per_formula_unit": 35.7, "electronic_permittivity_tensor": [[7.62, -0.21, 0.21], [-0.21, 7.68, 0.22], [0.21, 0.22, 7.57]], "born_charges_e": [{"site": "Zn", "mean": 2.11, "tensor": [[2.24, -0.43, 0.03], [0.4, 2.13, 0.01], [-0.07, 0.09, 1.96]]}, {"site": "In1", "mean": 2.81, "tensor": [[2.79, 0.6, 0.04], [-0.53, 2.97, -0.02], [0.07, -0.11, 2.68]]}, {"site": "In2", "mean": 2.8, "tensor": [[2.59, -0.28, 0.01], [0.17, 2.62, 0.02], [-0.03, -0.07, 3.21]]}, {"site": "Te1", "mean": -1.77, "tensor": [[-1.81, -0.4, 0.57], [-0.5, -1.7, -0.35], [0.25, -0.18, -1.8]]}, {"site": "Te2", "mean": -1.7, "tensor": [[-1.59, 0.47, 0.29], [0.45, -1.81, 0.17], [0.49, 0.41, -1.7]]}, {"site": "Te3", "mean": -1.71, "tensor": [[-1.81, -0.46, -0.5], [-0.46, -1.61, 0.71], [-0.32, 0.41, -1.7]]}, {"site": "S", "mean": -2.55, "tensor": [[-2.41, 0.49, -0.44], [0.47, -2.6, -0.53], [-0.38, -0.55, -2.65]]}]}, "ground_state": {"method": "r²SCAN+rVV10", "program": "dft", "energy_above_hull_meV_per_atom": 42, "magnetic_order": "none"}, "notes_on_the_results": {"notes": ["Where the gap without exact exchange is narrow or closed, as it is here, HSE06's electronic permittivity can be far off."]}, "run_times": {"this_property": ["HSE06 single point (7 atoms, 45 k-points): 22 s on 16 vCPUs (AMD EPYC).", "HSE06 DFPT permittivity and Born charges with their ground state (7 atoms, 45 k-points, 288-point k-mesh for the field's response in a reduced basis, 640-point k-mesh for the sum of the electric susceptibility, 2×2×2 k-mesh for the exact exchange in that response): 14 min on 32 vCPUs (AMD EPYC).", "Together these used 7.3 vCPU-hours."]}}